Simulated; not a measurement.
{"formula": "Ag2CdSnSe3S", "space_group": "Cm", "property": "point defect", "of": {"defect": "F on Se's site", "site": ["Se", "4b", 0.1202, 0.2434, 0.7351]}, "method": {"name": "DD-RSH-CAM supercell at one k-point, with the atoms held where r²SCAN+rVV10 left them after a search in PBEsol, and corrected for its size", "program": "VASP 6.6.1, with our DFT code for the band gap and the permittivities, and pydefect 0.10.1 for the correction", "known_error": "Seventeen donors' levels were 0.19 eV from measured ones on average, but the six deeper than 0.1 eV were 0.4 off and the worst 1.7."}, "notes": ["Those differ slightly, which adds to the error of any difference between the runs, and can by itself fail a check.", "A shallow level's depth isn't the hybrid's own, since the model takes its mass and permittivity from the study in r²SCAN.", "The remaining notes are on the crystal's structure and ground state.", "r²SCAN+rVV10 puts Cu's and Ag's filled d levels too high, so such a compound's gap is typically 0.6 to 1.1 eV too narrow, and can close."], "caution": "Some of these results are doubtful; see the notes after them.", "structure": {"cell": {"a": 8.29, "b": 8.4, "c": 7.368, "beta": 123.9}, "sites": [["Ag", "4b", 0, 0.2329, 0], ["Cd", "2a", 0.4971, 0, 0.4806], ["Sn", "2a", 1.0028, 0, 0.4867], ["Se", "2a", 0.6324, 0, 0.2278], ["Se", "4b", 0.1202, 0.2434, 0.7351], ["S", "2a", 0.1245, 0, 0.253]], "relaxed_in": "r²SCAN+rVV10", "starting_structure": "a calculated one from the Open Quantum Materials Database"}, "values": {"host_band_gap_eV": 1.11, "stable_charges": [1, 0], "transition_levels": [{"charges": "+1/0", "above_valence_band_eV": 1.1, "below_conduction_band_eV": 0.01, "kind": "shallow donor"}]}, "ground_state": {"method": "r²SCAN+rVV10", "program": "our DFT code", "energy_above_hull_meV_per_atom": 18, "magnetic_order": "none"}, "notes_on_the_results": {"notes": ["Charges from +1 to −1 were calculated, in a supercell of 48 atoms whose images lie 11.2 Å apart. There, at one mean-value k-point, away from Γ, VASP relaxed twelve defect structures with PBEsol, and then, with r²SCAN+rVV10, the best at each charge that the defect held. A relaxation stops, often at its first step in the second functional, once it is predicted to gain under 4 meV more in the first or 8 meV in the second, and that gain is counted. One that runs out of steps may have up to 50 meV left. The size correction (after Kumagai and Oba) uses a static permittivity of 9.9 to 11.5 by axis, from our DFT code's perturbation theory with r²SCAN. That functional gives this crystal a direct gap of only 0.28 eV, so the permittivity is a rough one, from a coarse k-mesh that avoids the points of high symmetry. Of two sites it is on the one that is lowest at a charge of +1, by 0.07 eV in PBEsol. Its other charges were started only there, and on another site its levels may differ.", "VASP then ran DD-RSH-CAM on three of the defect's structures and on the perfect cell, with the atoms held. Those are the states that were stable in r²SCAN or might become so, and the hybrid hasn't tested any other charge. The valence-band top is the perfect cell's highest level, moved by r²SCAN's step from its k-point to the true top, and the gap of 1.1 eV is DD-RSH-CAM's by our DFT code. These values leave out spin–orbit coupling, which narrows the ground state's gap by 0.03 eV. DD-RSH-CAM's share of exact exchange falls from 100% at short range to 11% at long range, which is the inverse of the crystal's electronic permittivity, and is half way between at 0.4 Å.", "As the Fermi level rises through the gap, the defect's charge goes from +1 to 0. (+1/0) is shallow: no deeper state of its electron was found, and a hydrogen-like model with a calculated band mass of 0.097 free-electron masses binds it by roughly 0.011 eV. No negative state was found to be stable in the gap (though the crossing (+1/−1) lies only 0.07 eV inside the conduction band).", "Counting from the valence-band top, the study from r²SCAN+rVV10's energies, in HSE06's gap of 0.8 eV, has (+1/−1) at 0.76 eV. That puts (+1/−1) 0.06 eV below HSE06's conduction-band bottom.", "At a charge of +1, it has 1 Sn at 2.01 Å and 1 Cd at 2.44 Å, where Se had 1 Sn at 2.55 Å, 2 Ag at 2.63 Å and 1 Cd at 2.66 Å (of which 2 Ag are now 3.95 to 4.03 Å away), and lies 1.0 Å off the site, and 2 Ag atoms have moved 0.6 to 0.7 Å away from the defect's site.", "With so narrow a gap in r²SCAN the bands are far from parabolic, so the band mass is rough, and so is a shallow level's depth. Only the nearest neighbours are listed, so longer bonds may be left out."]}, "run_times": {"this_property": ["Our DFT code, r²SCAN DFPT permittivity and Born charges with their ground state (8 atoms, 180 k-points, further k-points of its own for the field's response): 6.3 min on 4 vCPUs (Intel Xeon 6975P-C).", "Our DFT code, RPA@r²SCAN dielectric matrix at one q-point with its ground state (8 atoms, 4 k-points, 888 empty bands, 150 eV screening cutoff): 22 s on 16 vCPUs (AMD EPYC).", "Our DFT code, DD-RSH-CAM single point (8 atoms, 75 k-points): 92 s on 16 vCPUs (AMD EPYC).", "Our DFT code, DD-RSH-CAM's screened stand-in single point with band energies (8 atoms, 75 k-points, bands at 1 k-point): 2.8 min on 16 vCPUs (AMD EPYC).", "Our DFT code, r²SCAN single point, 2 runs (8 atoms): 12 s (45 k-points) and 30 s (180 k-points) on 4 vCPUs (AMD EPYC).", "Our DFT code, r²SCAN single point with band energies (8 atoms, 120 k-points, bands at 172 k-points): 19 s on 16 vCPUs (AMD EPYC).", "Our DFT code, r²SCAN single point with band energies, 2 runs (8 atoms): 17 s (100 k-points, bands at 4 k-points) and 21 s (120 k-points, bands at 5 k-points) on 4 vCPUs (AMD EPYC).", "Our DFT code, HSE06 single point with band energies, 2 runs (8 atoms, 75 k-points): 1.8 min (bands at 1 k-point) and 2.6 min (bands at 5 k-points) on 16 vCPUs.", "Our DFT code, HSE06 single point (8 atoms, 75 k-points): 2.3 min on 16 vCPUs (Intel Xeon).", "Our DFT code, r²SCAN DFPT permittivity and Born charges with their ground state (8 atoms, 45 k-points): 2.2 min on 16 vCPUs (AMD EPYC).", "Our DFT code, r²SCAN DFPT Γ-point phonons with their ground state (8 atoms, 45 k-points): 7.6 min on 16 vCPUs (AMD EPYC).", "pydefect, finite-size charge corrections, 16 runs: 2 to 3 s each on 4 vCPUs, summing to 38 s.", "Its runs, timed or not, include those on the perfect crystal, and the semilocal search for the defect's structures."]}}